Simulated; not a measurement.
{"series": "recombinative desorption, as the site's atoms change (reaction: H* + H* → H₂(g); crystal: GaN; face: (0001); cover of the other sites: H; site: two neighbouring top atoms)", "what_changes": "the site's atoms", "about": "These values are gathered from the members' own records, and the series may have further members that aren't given here. A pair of members is compared in the methods that have both. The methods disagree on it if two put it in opposite orders, each by more than any stated margin, and it's otherwise too close to tell if one is within that margin. Signs are counted likewise. A percentage is null where the mean size is within the margin. Agreement between methods doesn't show that they're right.", "quantities": [{"quantity": "the barrier from the lowest earlier minimum on the surface to the saddle, in eV", "methods_and_checks": ["Plane-wave PAW DFT on slabs in the DFT code, with no zero-point terms. A learned potential proposed the structures, r²SCAN+rVV10 converged them, and any other method is a single point on those. This sort of step missed our check against measurements. Against 6 measured barriers to the desorption of H₂ from Si, Ge and diamond, and of HCl and HBr from Ge, with zero-point terms added and the lowest of our mechanisms for each, r²SCAN+rVV10 was off by 0.33 eV on average (15% of their mean size), and too high in 4. On the same structures the error was 0.34 eV (15%) in HSE06-D3(BJ), 0.43 eV (19%) in rev-vdW-DF2, 0.49 eV (21%) in RPBE. Of 8 differences over 0.3 eV between those cases, r²SCAN+rVV10 had the right sign in 8, and was off by 0.63 eV (39%) on average. Most of the references rest on desorption peaks with an assumed prefactor, and are uncertain by about 15%. The largest misses, on diamond, are each for one mechanism. RPBE has no dispersion term, so can put a state that dispersion binds, as it does a large adsorbed molecule, far too high. The methods' agreement is therefore also counted without it."], "members": [{"member": "at two neighbouring top atoms (Al–H and Ga–H), with one top atom in four uncovered", "r²SCAN+rVV10": 2.03, "HSE06-D3(BJ)": 2.09, "rev-vdW-DF2": 1.77, "RPBE": 1.78}, {"member": "at two neighbouring top atoms (B–H and Ga–H), with one top atom in four uncovered", "r²SCAN+rVV10": 2.12, "HSE06-D3(BJ)": 2.2, "rev-vdW-DF2": 1.83, "RPBE": 1.87, "ωB97M-V": 2.45}, {"member": "at two neighbouring top atoms (Ga–H and Ga–H), with one top atom in four uncovered", "r²SCAN+rVV10": 2.55, "HSE06-D3(BJ)": 2.68, "rev-vdW-DF2": 2.41, "RPBE": 2.34}, {"member": "at two neighbouring top atoms (In–H and Ga–H), with one top atom in four uncovered", "r²SCAN+rVV10": 1.49, "HSE06-D3(BJ)": 1.57, "rev-vdW-DF2": 1.26, "RPBE": 1.27, "ωB97M-V": 1.82}, {"member": "at two neighbouring top atoms (Sc–H and Ga–H), with one top atom in four uncovered", "r²SCAN+rVV10": 1.04, "HSE06-D3(BJ)": 1.17, "rev-vdW-DF2": 0.87, "RPBE": 0.86, "ωB97M-V": 1.49}], "agreement": {"margin": 0.03, "all methods but RPBE": {"on_each_member's_sign": {"agree": 5, "disagree": 0}, "on_each_pair's_order": {"agree": 10, "disagree": 0}}, "all methods": {"on_each_member's_sign": {"agree": 5, "disagree": 0}, "on_each_pair's_order": {"agree": 10, "disagree": 0}}, "HSE06-D3(BJ) against r²SCAN+rVV10": {"on_each_member's_sign": {"agree": 5, "disagree": 0}, "on_each_pair's_order": {"agree": 10, "disagree": 0}, "mean_difference": 0.096, "mean_absolute_difference_as_percent_of_the_mean_size": 5.2, "mean_absolute_difference_in_changes_between_members_as_percent_of_their_mean_size": 5.2}, "rev-vdW-DF2 against r²SCAN+rVV10": {"on_each_member's_sign": {"agree": 5, "disagree": 0}, "on_each_pair's_order": {"agree": 10, "disagree": 0}, "mean_difference": -0.218, "mean_absolute_difference_as_percent_of_the_mean_size": 11.8, "mean_absolute_difference_in_changes_between_members_as_percent_of_their_mean_size": 10.7}, "ωB97M-V against r²SCAN+rVV10": {"on_each_member's_sign": {"agree": 3, "disagree": 0}, "on_each_pair's_order": {"agree": 3, "disagree": 0}, "mean_difference": 0.37, "mean_absolute_difference_as_percent_of_the_mean_size": 23.9, "mean_absolute_difference_in_changes_between_members_as_percent_of_their_mean_size": 11.1}, "RPBE against r²SCAN+rVV10": {"on_each_member's_sign": {"agree": 5, "disagree": 0}, "on_each_pair's_order": {"agree": 10, "disagree": 0}, "mean_difference": -0.222, "mean_absolute_difference_as_percent_of_the_mean_size": 12.0, "mean_absolute_difference_in_changes_between_members_as_percent_of_their_mean_size": 4.9}}}, {"quantity": "the largest rise on the whole way from the reactants to the products, any desorption included, in eV", "methods_and_checks": ["Plane-wave PAW DFT on slabs in the DFT code, with no zero-point terms. A learned potential proposed the structures, r²SCAN+rVV10 converged them, and any other method is a single point on those. This sort of step missed our check against measurements. Against 6 measured barriers to the desorption of H₂ from Si, Ge and diamond, and of HCl and HBr from Ge, with zero-point terms added and the lowest of our mechanisms for each, r²SCAN+rVV10 was off by 0.33 eV on average (15% of their mean size), and too high in 4. On the same structures the error was 0.34 eV (15%) in HSE06-D3(BJ), 0.43 eV (19%) in rev-vdW-DF2, 0.49 eV (21%) in RPBE. Of 8 differences over 0.3 eV between those cases, r²SCAN+rVV10 had the right sign in 8, and was off by 0.63 eV (39%) on average. Most of the references rest on desorption peaks with an assumed prefactor, and are uncertain by about 15%. The largest misses, on diamond, are each for one mechanism. RPBE has no dispersion term, so can put a state that dispersion binds, as it does a large adsorbed molecule, far too high. The methods' agreement is therefore also counted without it."], "members": [{"member": "at two neighbouring top atoms (Al–H and Ga–H), with one top atom in four uncovered", "r²SCAN+rVV10": 2.35, "HSE06-D3(BJ)": 2.44, "rev-vdW-DF2": 1.98, "RPBE": 1.79}, {"member": "at two neighbouring top atoms (B–H and Ga–H), with one top atom in four uncovered", "r²SCAN+rVV10": 2.12, "HSE06-D3(BJ)": 2.2, "rev-vdW-DF2": 1.83, "RPBE": 1.87, "ωB97M-V": 2.45}, {"member": "at two neighbouring top atoms (Ga–H and Ga–H), with one top atom in four uncovered", "r²SCAN+rVV10": 2.55, "HSE06-D3(BJ)": 2.68, "rev-vdW-DF2": 2.41, "RPBE": 2.34}, {"member": "at two neighbouring top atoms (In–H and Ga–H), with one top atom in four uncovered", "r²SCAN+rVV10": 1.6, "HSE06-D3(BJ)": 1.67, "rev-vdW-DF2": 1.26, "RPBE": 1.27, "ωB97M-V": 1.82}, {"member": "at two neighbouring top atoms (Sc–H and Ga–H), with one top atom in four uncovered", "r²SCAN+rVV10": 1.07, "HSE06-D3(BJ)": 1.23, "rev-vdW-DF2": 0.87, "RPBE": 0.86, "ωB97M-V": 1.49}], "agreement": {"margin": 0.03, "all methods but RPBE": {"on_each_member's_sign": {"agree": 5, "disagree": 0}, "on_each_pair's_order": {"agree": 10, "disagree": 0}}, "all methods": {"on_each_member's_sign": {"agree": 5, "disagree": 0}, "on_each_pair's_order": {"agree": 9, "disagree": 1}}, "HSE06-D3(BJ) against r²SCAN+rVV10": {"on_each_member's_sign": {"agree": 5, "disagree": 0}, "on_each_pair's_order": {"agree": 10, "disagree": 0}, "mean_difference": 0.106, "mean_absolute_difference_as_percent_of_the_mean_size": 5.5, "mean_absolute_difference_in_changes_between_members_as_percent_of_their_mean_size": 6.2}, "rev-vdW-DF2 against r²SCAN+rVV10": {"on_each_member's_sign": {"agree": 5, "disagree": 0}, "on_each_pair's_order": {"agree": 10, "disagree": 0}, "mean_difference": -0.268, "mean_absolute_difference_as_percent_of_the_mean_size": 13.8, "mean_absolute_difference_in_changes_between_members_as_percent_of_their_mean_size": 16.2}, "ωB97M-V against r²SCAN+rVV10": {"on_each_member's_sign": {"agree": 3, "disagree": 0}, "on_each_pair's_order": {"agree": 3, "disagree": 0}, "mean_difference": 0.323, "mean_absolute_difference_as_percent_of_the_mean_size": 20.3, "mean_absolute_difference_in_changes_between_members_as_percent_of_their_mean_size": 19.0}, "RPBE against r²SCAN+rVV10": {"on_each_member's_sign": {"agree": 5, "disagree": 0}, "on_each_pair's_order": {"agree": 9, "disagree": 1}, "mean_difference": -0.312, "mean_absolute_difference_as_percent_of_the_mean_size": 16.1, "mean_absolute_difference_in_changes_between_members_as_percent_of_their_mean_size": 22.1}}}, {"quantity": "the reaction energy, in eV", "methods_and_checks": ["Plane-wave PAW DFT on slabs in the DFT code, with no zero-point terms. A learned potential proposed the structures, r²SCAN+rVV10 converged them, and any other method is a single point on those. This sort of step missed our check against measurements. Against 6 measured barriers to the desorption of H₂ from Si, Ge and diamond, and of HCl and HBr from Ge, with zero-point terms added and the lowest of our mechanisms for each, r²SCAN+rVV10 was off by 0.33 eV on average (15% of their mean size), and too high in 4. On the same structures the error was 0.34 eV (15%) in HSE06-D3(BJ), 0.43 eV (19%) in rev-vdW-DF2, 0.49 eV (21%) in RPBE. Of 8 differences over 0.3 eV between those cases, r²SCAN+rVV10 had the right sign in 8, and was off by 0.63 eV (39%) on average. Most of the references rest on desorption peaks with an assumed prefactor, and are uncertain by about 15%. The largest misses, on diamond, are each for one mechanism. RPBE has no dispersion term, so can put a state that dispersion binds, as it does a large adsorbed molecule, far too high. The methods' agreement is therefore also counted without it."], "members": [{"member": "at two neighbouring top atoms (Al–H and Ga–H), with one top atom in four uncovered", "r²SCAN+rVV10": 2.35, "HSE06-D3(BJ)": 2.44, "rev-vdW-DF2": 1.98, "RPBE": 1.79}, {"member": "at two neighbouring top atoms (B–H and Ga–H), with one top atom in four uncovered", "r²SCAN+rVV10": 1.83, "HSE06-D3(BJ)": 1.91, "rev-vdW-DF2": 1.46, "RPBE": 1.23, "ωB97M-V": 1.81}, {"member": "at two neighbouring top atoms (Ga–H and Ga–H), with one top atom in four uncovered", "r²SCAN+rVV10": 2.41, "HSE06-D3(BJ)": 2.57, "rev-vdW-DF2": 2.22, "RPBE": 1.98}, {"member": "at two neighbouring top atoms (In–H and Ga–H), with one top atom in four uncovered", "r²SCAN+rVV10": 1.6, "HSE06-D3(BJ)": 1.67, "rev-vdW-DF2": 1.24, "RPBE": 1.0, "ωB97M-V": 1.75}, {"member": "at two neighbouring top atoms (Sc–H and Ga–H), with one top atom in four uncovered", "r²SCAN+rVV10": 1.07, "HSE06-D3(BJ)": 1.23, "rev-vdW-DF2": 0.77, "RPBE": 0.56, "ωB97M-V": 1.35}], "agreement": {"margin": 0.03, "all methods but RPBE": {"on_each_member's_sign": {"agree": 5, "disagree": 0}, "on_each_pair's_order": {"agree": 10, "disagree": 0}}, "all methods": {"on_each_member's_sign": {"agree": 5, "disagree": 0}, "on_each_pair's_order": {"agree": 10, "disagree": 0}}, "HSE06-D3(BJ) against r²SCAN+rVV10": {"on_each_member's_sign": {"agree": 5, "disagree": 0}, "on_each_pair's_order": {"agree": 10, "disagree": 0}, "mean_difference": 0.112, "mean_absolute_difference_as_percent_of_the_mean_size": 6.0, "mean_absolute_difference_in_changes_between_members_as_percent_of_their_mean_size": 7.6}, "rev-vdW-DF2 against r²SCAN+rVV10": {"on_each_member's_sign": {"agree": 5, "disagree": 0}, "on_each_pair's_order": {"agree": 10, "disagree": 0}, "mean_difference": -0.318, "mean_absolute_difference_as_percent_of_the_mean_size": 17.2, "mean_absolute_difference_in_changes_between_members_as_percent_of_their_mean_size": 12.5}, "ωB97M-V against r²SCAN+rVV10": {"on_each_member's_sign": {"agree": 3, "disagree": 0}, "on_each_pair's_order": {"agree": 3, "disagree": 0}, "mean_difference": 0.137, "mean_absolute_difference_as_percent_of_the_mean_size": 10.0, "mean_absolute_difference_in_changes_between_members_as_percent_of_their_mean_size": 39.5}, "RPBE against r²SCAN+rVV10": {"on_each_member's_sign": {"agree": 5, "disagree": 0}, "on_each_pair's_order": {"agree": 10, "disagree": 0}, "mean_difference": -0.54, "mean_absolute_difference_as_percent_of_the_mean_size": 29.2, "mean_absolute_difference_in_changes_between_members_as_percent_of_their_mean_size": 12.5}}}]}